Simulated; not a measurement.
{"formula": "BeTe0.369Se0.631", "space_group": "F-43m", "property": "random alloy", "of": {"alloy": "BeTe1-xSex", "x": 0.631}, "method": {"name": "r²SCAN on a special quasirandom cell of 130 atoms, at 0 K and without the entropy of mixing; the gap is HSE06's without spin–orbit coupling, self-consistent on one k-point, plus what a dense mesh adds in the end members, and with degenerate band edges averaged", "program": "The DFT code, and icet 4.0 for the arrangement", "known_error": "In our tests on 14 alloys of tetrahedral semiconductors, the gap (with spin–orbit coupling, where that was calculated) was on average 0.2 eV narrower than the measured one (mostly at low temperature); and outside the nitrides the bowing was on average 0.1 eV off, and usually too small."}, "notes": ["The distances are means over each shared site's 4 nearest atoms.", "The formation energy is relative to hcp Be, trigonal Se and trigonal Te."], "structure": {"cell": {"a": 5.349}, "sites": [["Be", "4a", 0, 0, 0], [{"Te": 0.369, "Se": 0.631}, "4c", 0.25, 0.25, 0.25]], "relaxed_in": "r²SCAN", "starting_structure": "one between the relaxed BeTe and BeSe, both begun in the structure of BeTe, which is a calculated one from the Materials Project"}, "values": {"band_gap_eV": 2.96, "band_gap_with_spin_orbit_eV": 2.75, "gap_type": "indirect", "valence_top_at": "Γ", "conduction_bottom_at": "X", "bowing_at_this_x_eV": 1.01, "bowing_with_spin_orbit_eV": 1.06, "end_members_gaps_in_this_structure_eV": {"BeTe": 2.7, "BeSe": 3.49}, "mixing_energy_meV_per_atom": 33.6, "interaction_parameter_eV_per_shared_site": 0.289, "formation_energy_eV_per_atom": -0.73, "density_g_per_cm3": 4.6, "volume_Å3_per_atom": 19.13, "volume_above_vegards_law_percent": 0.2, "mean_nearest_neighbour_distances_Å": {"Be–Te": 2.41, "Be–Se": 2.27}}, "ground_state": {"method": "r²SCAN", "program": "dft", "energy_above_hull_meV_per_atom": 34}, "notes_on_the_results": {"notes": ["The gap with spin–orbit coupling is HSE06's, less the 0.21 eV that the coupling takes from r²SCAN's gap in this cell.", "The structure is the supercell's average, in BeTe's symmetry, and the atoms lie up to 0.23 Å from its sites. A learned potential took the relaxation's first steps, and DFT finished it."]}, "run_times": {"this_property": ["r²SCAN single point, 3 runs (2 atoms): from 3 s (5×5×5 k-mesh) to 4 s (9×9×9 k-mesh) on 4 vCPUs (Intel Xeon), summing to 11 s.", "r²SCAN relaxation (2 atoms, 6×6×6 k-mesh, 4 steps): 5 s on 4 vCPUs (Intel Xeon).", "r²SCAN single point with band energies, 2 runs (2 atoms, 6×6×6 k-mesh): 4 s (bands at 5 k-points) and 6 s (bands at 52 k-points) on 4 vCPUs (Intel Xeon).", "r²SCAN+SOC single point with band energies, 2 runs (2 atoms, 5×5×5 k-mesh): 4 s (bands at 9 k-points) and 5 s (with a search for the band edges over many further k-points) on 4 vCPUs (Intel Xeon).", "The learned potential PET-MAD, first guess at the structure, which DFT may not use (2 atoms): 9 s on 4 vCPUs (AMD EPYC).", "r²SCAN single point, 4 runs (2 atoms): from 4 s (7×7×7 k-mesh, spin-polarised) to 9 s (520 k-points) on 4 vCPUs (AMD EPYC), summing to 25 s.", "r²SCAN relaxation (2 atoms, 7×7×7 k-mesh, 4 steps): 5 s on 4 vCPUs (AMD EPYC).", "r²SCAN relaxation (130 atoms, 2×2×2 k-mesh, 4 steps): 2.1 min on 16 vCPUs (AMD EPYC).", "r²SCAN single point with band energies, 4 runs (2 atoms): from 3 s (7×7×7 k-mesh, bands at 68 k-points) to 6 s (65 k-points, bands at 2 k-points) on 4 vCPUs (AMD EPYC), summing to 18 s.", "r²SCAN single point with band energies (130 atoms, 1 k-point, bands at 4 k-points): 36 s on 16 vCPUs (AMD EPYC).", "The learned potential PET-MAD, relaxations of the shaken end members, with the choice of their supercell (130 atoms): 77 s on 4 vCPUs (AMD EPYC).", "HSE06 single point with band energies, 4 runs (2 atoms, bands at 2 k-points): from 5 s (6×6×6 k-mesh) to 10 s (65 k-points) on 16 vCPUs (AMD EPYC), summing to 28 s.", "icet and the learned potential PET-MAD, search for a special quasirandom structure, and its relaxation to start DFT from (130 atoms): 61 s on 4 vCPUs (AMD EPYC).", "r²SCAN+SOC single point with band energies, 2 runs (2 atoms, 65 k-points, bands at 2 k-points): 7 to 9 s each on 4 vCPUs (AMD EPYC).", "r²SCAN+SOC single point with band energies (130 atoms, 1 k-point, bands at 2 k-points): 2.4 min on 16 vCPUs (AMD EPYC).", "HSE06 single point with unfolded bands (130 atoms, 1 k-point, bands at 2 k-points): 20 min on 32 vCPUs (AMD EPYC).", "Together these used 13 vCPU-hours.", "Of these, the runs added for a random alloy's supercell (methods run: r²SCAN, a learned potential, HSE06, r²SCAN+SOC) used 13 vCPU-hours.", "A calculation may also rest on runs that weren't added for it.", "Its runs, timed or not, include those on its pure end members."]}}